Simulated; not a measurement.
{"formula": "C8H12N6NiO6", "space_group": "P2_1/c", "property": "one free layer's structure and bands, and the energy to peel it off the crystal", "method": {"name": "r²SCAN+rVV10, with HSE06 for the gap that is marked so", "program": "dft", "known_error": "Layers with moments or a Hubbard U are all but untested against measurement, and in our tests of r²SCAN+rVV10 on others its exfoliation energies lay within the wide scatter of measurements for three crystals and 35% under the one measurement for a fourth, the gaps of 11 monolayers were on average a fifth narrower than tunnelling spectra give on a substrate (which itself narrows them), and the ionisation energies of three dichalcogenides were within 0.15 eV of the usual values on a substrate, so that with the narrow gaps their affinities came out 0.4 to 0.6 eV too large, while wide-gap BN's ionisation energy was 1.5 eV too small. Those tests were all without HSE06."}, "notes": ["The layers touch through hydrogen atoms and may be held by hydrogen bonds, which hold none of the crystals in our tests.", "The layer's values leave out spin–orbit coupling.", "The free layer keeps the order of spins that it has within the crystal, though the crystal as a whole is antiferromagnetic, and no other was tried.", "The shortest contact between the crystal's layers is N–H.", "The layer was relaxed with about 14 Å of vacuum between its images, keeping its symmetry, and wasn't tested for distortions or unstable vibrations.", "The space group and the ground state are the bulk crystal's, as are the sizes of the errors in the later notes, though their warnings about the method hold for the layer too.", "The remaining notes are on the crystal's structure and ground state.", "Without a U, the gap in r²SCAN+rVV10 of a compound with moments on an open d shell can be several times too narrow.", "r²SCAN+rVV10 can choose the wrong magnetic order, or give one to a crystal that really has none."], "caution": "Some of these results are doubtful; see the notes after them.", "structure": {"free_layer": {"layer_group_in_its_standard_setting": "p-1", "cell": {"a": 10.848, "b": 15.259, "gamma": 89.91}, "columns": ["element", "x", "y", "height_Å", "moment_within_its_sphere_μB"], "atoms": [["Ni", 0.0, 0.5, 0.0, 1.67], ["Ni", 0.5, 0.0, 0.0, -1.67], ["C", 0.2019, 0.2784, -1.597, 0.0], ["C", 0.2981, 0.7783, -1.586, 0.0], ["C", 0.3609, 0.1686, -0.871, 0.0], ["C", 0.139, 0.6688, -0.862, 0.0], ["C", 0.1469, 0.3397, -0.535, 0.0], ["C", 0.3533, 0.8396, -0.526, 0.0], ["C", 0.2369, 0.0679, -0.34, 0.0], ["C", 0.2629, 0.5679, -0.329, 0.0], ["C", 0.7371, 0.4321, 0.329, 0.0], ["C", 0.7631, 0.9321, 0.34, 0.0], ["C", 0.6467, 0.1604, 0.526, 0.0], ["C", 0.8531, 0.6603, 0.535, 0.0], ["C", 0.861, 0.3312, 0.862, 0.0], ["C", 0.6391, 0.8314, 0.871, 0.0], ["C", 0.7019, 0.2217, 1.586, 0.0], ["C", 0.7981, 0.7216, 1.597, 0.0], ["O", 0.5918, 0.033, -1.762, -0.02], ["O", 0.9084, 0.5334, -1.762, 0.02], ["O", 0.0973, 0.4071, -1.033, 0.04], ["O", 0.4031, 0.9067, -1.027, -0.04], ["O", 0.6563, 0.18, -0.679, 0.0], ["O", 0.8437, 0.6803, -0.669, 0.0], ["O", 0.1563, 0.3197, 0.669, 0.0], ["O", 0.3437, 0.8199, 0.679, 0.0], ["O", 0.5969, 0.0933, 1.027, -0.04], ["O", 0.9027, 0.5929, 1.033, 0.04], ["O", 0.0916, 0.4666, 1.762, 0.02], ["O", 0.4082, 0.967, 1.762, -0.02], ["N", 0.2452, 0.1955, -1.085, 0.0], ["N", 0.2546, 0.6956, -1.072, 0.0], ["N", 0.1644, 0.1319, -0.744, 0.0], ["N", 0.3354, 0.6318, -0.731, 0.0], ["N", 0.359, 0.0872, -0.406, -0.03], ["N", 0.1408, 0.5873, -0.399, 0.03], ["N", 0.8592, 0.4127, 0.399, 0.03], ["N", 0.641, 0.9128, 0.406, -0.03], ["N", 0.6646, 0.3682, 0.731, 0.0], ["N", 0.8356, 0.8681, 0.744, 0.0], ["N", 0.7454, 0.3044, 1.072, 0.0], ["N", 0.7548, 0.8045, 1.085, 0.0], ["H", 0.5352, 0.0345, -2.501, 0.0], ["H", 0.9651, 0.5351, -2.499, 0.0], ["H", 0.1321, 0.2659, -2.356, 0.0], ["H", 0.3677, 0.7656, -2.346, 0.0], ["H", 0.2791, 0.3118, -2.072, 0.0], ["H", 0.2208, 0.8119, -2.06, 0.0], ["H", 0.6169, 0.0945, -1.545, 0.0], ["H", 0.8831, 0.595, -1.54, 0.0], ["H", 0.4422, 0.2076, -1.052, 0.0], ["H", 0.0577, 0.708, -1.044, 0.0], ["H", 0.7025, 0.4941, -0.024, 0.0], ["H", 0.7977, 0.994, -0.013, 0.0], ["H", 0.2023, 0.006, 0.013, 0.0], ["H", 0.2975, 0.5059, 0.024, 0.0], ["H", 0.9423, 0.292, 1.044, 0.0], ["H", 0.5578, 0.7924, 1.052, 0.0], ["H", 0.1169, 0.405, 1.54, 0.0], ["H", 0.3831, 0.9055, 1.545, 0.0], ["H", 0.7792, 0.1881, 2.06, 0.0], ["H", 0.7209, 0.6882, 2.072, 0.0], ["H", 0.6323, 0.2344, 2.346, 0.0], ["H", 0.8679, 0.7341, 2.356, 0.0], ["H", 0.0349, 0.4649, 2.499, 0.0], ["H", 0.4648, 0.9655, 2.501, 0.0]], "relaxed_in": "r²SCAN+rVV10"}, "bulk_crystal": {"cell": {"a": 7.614, "b": 12.512, "c": 7.662, "beta": 118.91}, "sites": [["Ni", "2a", 0, 0, 0], ["C", "4e", 0.0181, 0.2432, 0.0893], ["C", "4e", 0.2617, 0.1903, 0.0521], ["C", "4e", 0.4101, 0.6004, 0.7207], ["C", "4e", 0.4212, 0.1332, 0.5739], ["O", "4e", 0.0968, 0.5219, 0.2917], ["O", "4e", 0.2697, 0.5515, 0.7293], ["O", "4e", 0.4225, 0.6229, 0.5679], ["N", "4e", 0.1001, 0.1544, 0.0566], ["N", "4e", 0.1199, 0.1688, 0.6038], ["N", "4e", 0.2742, 0.2041, 0.5789], ["H", "4e", 0.1163, 0.7425, 0.3967], ["H", "4e", 0.1076, 0.0404, 0.7197], ["H", "4e", 0.2304, 0.5544, 0.3702], ["H", "4e", 0.3662, 0.1451, 0.0234], ["H", "4e", 0.3447, 0.0621, 0.4873], ["H", "4e", 0.4873, 0.1747, 0.4945]], "relaxed_in": "r²SCAN+rVV10", "starting_structure": "a measured one from the Crystallography Open Database"}}, "values": {"exfoliation_energy_meV_per_Å2": null, "layer_band_gap_eV": null, "layer_spacing_in_the_crystal_Å": 3.83, "shortest_contact_between_layers_Å": 1.86}, "ground_state": {"method": "r²SCAN+rVV10", "program": "dft", "energy_above_hull_meV_per_atom": 175, "magnetic_order": "antiferromagnetic", "kind_of_order_is_decided_in_this_method": false}, "notes_on_the_results": {"notes": ["The state of the free layer is in doubt, since its cell was still changing at our limit on its steps. So the relaxed layer's figures are unreliable, and none is given as a value. Its structure is given as its runs left it.", "The layer changes its shape when it's freed, with atoms moving by up to 1.9 Å.", "Where the edges lie is less sure than the gap, since other valleys may come close.", "In HSE06, by the DFT code, at the same positions and without spin–orbit coupling, the layer's gap is 5.56 eV. The crystal's gap in HSE06 is 5.22 eV.", "The remaining notes are on the crystal's structure and ground state.", "The magnetic order is undecided, since the lowest states are too close to rank with confidence. The spins lie 7.3 Å or more apart and hardly couple, so they would be paramagnetic at all but the lowest temperatures.", "The gap depends on the order: in r²SCAN+rVV10 and on the same k-points, another state, with a net moment of 2.0 μB per formula unit, has a gap that is 0.07 eV narrower."]}, "run_times": {"this_property": ["r²SCAN+rVV10 single point, 15 runs (66 atoms, spin-polarised): from 20 s (28 k-points) to 72 s (6 k-points, cell with vacuum) on 16 vCPUs, summing to 8.0 min.", "r²SCAN+rVV10 relaxation in a fixed cell, 15 runs (66 atoms, spin-polarised): from 95 s (4 k-points, cell with vacuum, 10 steps) to 4.2 min (28 k-points, 21 steps) on 16 vCPUs (AMD EPYC), summing to 38 min.", "r²SCAN+rVV10 single point with band energies, 2 runs (66 atoms, 6 k-points, spin-polarised, cell with vacuum): 2.2 min (bands at 40 k-points) and 4.5 min (bands at 58 k-points) on 16 vCPUs (AMD EPYC).", "HSE06 single point with band energies (66 atoms, 2 k-points, bands at 2 k-points, spin-polarised, cell with vacuum): 97 s on 32 vCPUs (AMD EPYC).", "HSE06 single point with band energies (66 atoms, 10 k-points, bands at 1 k-point, spin-polarised): 56 s on 16 vCPUs (AMD EPYC).", "Together these used 15 vCPU-hours."]}}